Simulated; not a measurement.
{"formula": "Y6C2PTe3", "space_group": "C2/m", "property": "optical response and colour of a metal", "method": {"name": "r²SCAN", "program": "dft", "known_error": "In our tests on 21 metals, its reflectance near 633 nm missed the measured one by 4 percentage points in the median, but by 19 to 28 in copper, TiN and AuAl₂, and in an earlier test by 38 in VN."}, "notes": ["The spectrum is that of independent particles, without local fields or spin–orbit coupling. The free electrons' damping isn't calculated, but taken as 0.1 eV. The transitions between bands are smeared by 0.1 eV, and their lifetimes, which would smooth peaks and dips, are left out.", "A reflectance is a flat surface's at normal incidence, and the colour is that of its mirror reflection in daylight. They and ε are means over polarisations. The film is free-standing and has that mean ε, and the sunlight is AM1.5G. The sphere is far smaller than the wavelength, and a value for a range is a mean over photon energy. The dip is the lowest clear local minimum from 390 to 750 nm, and its place is only rough.", "The lowest plasmon is taken as the first energy at which ε₁ rises through zero with an ε₂ under 2, or under 5 if that zero is sharp. The strongest peak of energy loss can lie far higher."], "structure": {"cell": {"a": 6.849, "b": 11.849, "c": 7.341, "beta": 108.14}, "sites": [["Y", "4i", 0.2918, 0, 0.8068], ["Y", "8j", 0.2434, 0.1784, 0.1967], ["C", "4g", 0, 0.3328, 0], ["P", "2a", 0, 0, 0], ["Te", "2d", 0, 0.5, 0.5], ["Te", "4h", 0, 0.1603, 0.5]], "relaxed_in": "r²SCAN", "starting_structure": "a calculated one from the Alexandria database"}, "values": {"unscreened_plasma_energy_of_free_electrons_eV": 2.53, "least_unscreened_plasma_energy_over_polarisations_eV": 1.82, "polarisation_of_plasmon_and_onset": "in the direction in which the crystal conducts best", "lowest_plasmon_eV": 0.94, "interband_onset_eV": null, "width_of_clear_window_above_plasmon_eV": 0.51, "reflectance_percent": {"450 nm": 31, "550 nm": 36, "633 nm": 37, "650 nm": 37}, "permittivity_at_633_nm": {"ε1": 12, "ε2": 8.3}, "dip_in_reflectance": {"wavelength_nm": 430, "reflectance_percent": 30}, "interband_ε2": {"0.5 eV": 3.5, "0.75 eV": 0.91, "1 eV": 0.31, "1.25 eV": 0.12, "1.5 eV": 1.1, "2 eV": 8.4, "3 eV": 7.4, "5 eV": 9.9}, "colour_CIELAB": {"L*": 66, "a*": -1, "b*": 6, "C*": 6}, "sunlight_absorbed_by_an_opaque_piece_percent": 67, "daylight_through_a_10_nm_film_percent": 41, "width_of_hyperbolic_range_eV": 0.21, "absorption_of_a_small_sphere_in_water_um2_per_um3": {"400 to 700 nm": 10, "700 to 1350 nm": 1.9}, "mean_interband_ε2_from_800_to_2500_nm": 0.78}, "ground_state": {"method": "r²SCAN", "program": "dft", "energy_above_hull_meV_per_atom": 8, "magnetic_order": "none"}, "notes_on_the_results": {"notes": ["The free electrons' plasma energy is 2.53 eV (2.8 at 6° from a, 2.8 along b and 1.8 nearly perpendicular to the ab plane). The plasmon is given for light polarised in the direction in which the crystal conducts best. With the transitions between bands, the lowest plasmon lies at 0.94 eV, where that polarisation's ε₁ rises through zero and ε₂, with the free electrons' part, is 1.4.", "Up to 8 eV, the mean ε₂ of the transitions between bands has local peaks of 9.3 at 2.2 eV and 10 at 4.8 eV. For light polarised in the direction in which the crystal conducts best, the ε₂ of the transitions between bands is already over 1 at 0.3 eV, the lowest energy that is looked at, so no onset is given. But it falls under 1 higher up. Counting only energies below 5 eV, it stays there longest from 0.75 eV, and that stretch ends at 1.46 eV. It stays under 1 from the plasmon up to 1.46 eV, which is a clear window of 0.51 eV.", "Between 0.5 and 5 eV, a small sphere of it in water absorbs with its most prominent peak at 0.84 eV, where its cross-section for each volume is 28 μm² per μm³ and ε is −3.2 + 2.0i for the polarisation that absorbs most. By 5 eV that cross-section has risen further, to 39. The sphere's plasmon needs ε₁ near −3.5 and a small ε₂.", "From 0.67 eV to 0.88 eV the crystal is hyperbolic: ε₁ is negative for one polarisation and positive for another, and in both larger in size than ε₂. The loss matters least at 0.73 eV, where ε is −8.0 + 3.1i along a and 3.2 + 1.2i perpendicular to the ab plane. Its lower end is set by the positive ε₁, and just beyond it ε is 1.3 + 1.6i perpendicular to the ab plane. Its upper end is set by the negative ε₁, and just beyond it ε is −1.9 + 1.9i along b."]}, "run_times": {"this_property": ["r²SCAN single point with independent-particle optics (12 atoms, 240 k-points, 175 bands, k·p interpolation between the k-points): 59 s on 16 vCPUs (AMD EPYC)."]}}